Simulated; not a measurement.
{"material": "I4₁/amd Sn(100) on Pm-3m SrMg(110)", "family": "joints between two conductors", "design": {"substrate": "SrMg", "film": "Sn", "fit": 1}, "method": "One abrupt interface between two stoichiometric slabs in vacuum, at 0 K, with the film strained to the substrate. Indices are on the axes of each space group's standard setting. Each crystal was relaxed beforehand in r²SCAN+rVV10 in VASP. The learned potential PET-MAD ranked its faces and endings, and with D3 chose the arrangement, and but for magnetic metals and some other magnets set the film's thinning and inner displacements and each slab's far face, which DFT holds as they are. r²SCAN+rVV10 in our DFT code (PAW, 480 eV, dipole correction) relaxed up to 6 Å on each side of the interface, and the same atoms of each slab alone, for up to three pairs of endings. The values are those of the pair with the highest work of separation less the cost of its two cuts, which is the potential's less what the bare slabs gain in DFT.", "check_against_measurements": {"summary": "The works were compared with published values for 30 pairs. The 6 pairs of solid elements, whose values rest on estimated surface energies, were 0.27 J/m² off (root mean square), but the 24 of a metal on a carbide, nitride or boride, mostly measured as liquid drops and then raised by 28% (the median by which the solid metals' calculated surface energies exceed their liquids' measured surface tensions), were 1.3 J/m² too high on average, and their differences hardly beat predicting none (1.15 against 1.26 J/m²). The work functions of 41 faces, nearly all of elements, were 0.31 eV off, and 0.11 eV too low on average. Works between other compounds, and the distance, are unchecked. About a fifth of the library was added after this comparison: most of its magnets, ordered alloys and semimetals, every crystal of over 24 atoms, and those with Pr, Nd or a noble gas.", "properties": {"work of separation": {"bar": "missed, with an error in a change of 1.18 J/m², against a bar of 0.45 and 1.44 for predicting no change", "least_change_taken_as_resolved": "1.45 J/m²"}, "contact potential": {"bar": "missed, with an error in a change of 0.41 eV, against a bar of 0.30 and 0.82 for predicting no change", "least_change_taken_as_resolved": "0.45 eV"}}}, "warnings": ["Nothing tests how far the two crystals would react in time, or whether this interface could be grown. Other faces, endings or oxygen contents can give very different values."], "caution": "Some of these results are doubtful; see the notes after them.", "substrate": {"formula": "SrMg", "space_group": "Pm-3m", "lattice_lengths_A": [4.179, 4.179, 4.179], "face": "(110)", "cells_in_the_ending": 1, "outer_planes_before_relaxing": "SrMg, SrMg at 3.0 Å", "on_the_relaxed_bare_face": "each element's outermost atom lies at a depth of 0.0 Å for Sr and 0.3 Å for Mg", "bare_work_function_eV": 2.93}, "film": {"formula": "Sn", "space_group": "I4_1/amd", "lattice_lengths_A": [5.836, 5.836, 3.185], "face": "(100)", "cells_in_the_ending": 1, "outer_planes_before_relaxing": "Sn₂, Sn₂ at 2.9 Å", "note": "The lattice lengths are the unstrained crystal's, and the bare levels the strained film's.", "bare_work_function_eV": 4.07}, "fit": "4 cells of Sn(100) on 3 of SrMg(110), with [010] along [1-10], in 74.1 Å² and 56 atoms; the film is strained by +1.3% and −1.6% in the plane and −0.2% along its normal", "values": {"work_of_separation_J_per_m2": 1.45, "shortest_distance_across_A": 2.98, "contact_potential_eV": 1.13}, "standard_errors": {}, "definitions": {"work_of_separation_J_per_m2": "The energy to part the interface into two relaxed slabs, with the film still strained.", "shortest_distance_across_A": "The shortest distance between an atom of the substrate and one of the film.", "contact_potential_eV": "The film's work function less the substrate's, on the bare faces that join."}, "search": ["the learned potential PET-MAD, with D3's dispersion, relaxed 32 placings, and has a work of separation of 1.47 J/m² for this one", "SrMg ends, before relaxing and in one cell of its face, in SrMg, SrMg at 3.0 Å", "Sn ends, before relaxing and in one cell of its face, in Sn₂, Sn₂ at 2.9 Å"], "other_endings": [], "bonding": "shortest distance across 2.98 Å (Sn–Mg, the film's atom first); contacts within 1.17 times their covalent radii and 0.7 Å of both atoms' shortest: Sn–Mg 9.4 per nm² at 2.98–3.23 Å, Sn–Sr 13.5 per nm² at 3.26–3.61 Å", "structure": {"cell_A": [[0.0, 5.91, 0.0], [-12.537, 0.0, 0.0], [0.0, 0.0, 33.6]], "symbols": "Sr Mg Sr Mg Sr Mg Sr Mg Sr Mg Sr Mg Sr Mg Sr Mg Sr Mg Sr Mg Sr Mg Sr Mg Sn Sn Sn Sn Sn Sn Sn Sn Sn Sn Sn Sn Sn Sn Sn Sn Sn Sn Sn Sn Sn Sn Sn Sn Sn Sn Sn Sn Sn Sn Sn Sn", "substrate_atoms": 24, "positions_from_the_learned_potential_A": [[-8.36, 2.95, 6.75], [-6.27, 5.9, 6.96], [-8.36, 5.91, 9.76], [-6.27, 2.96, 9.65], [-8.38, 2.94, 12.69], [-6.25, 5.91, 12.65], [-8.32, 5.84, 15.51], [-6.32, 2.89, 15.7], [-4.18, 2.95, 6.75], [-2.09, 5.9, 6.96], [-4.18, 5.91, 9.76], [-2.09, 2.96, 9.65], [-4.18, 2.96, 12.7], [-2.1, 0.01, 12.65], [-4.18, 0.01, 15.6], [-2.02, 3.05, 15.72], [-12.54, 2.95, 6.75], [-10.45, 5.9, 6.96], [-12.54, 5.91, 9.76], [-10.45, 2.96, 9.65], [-12.52, 2.97, 12.7], [-10.44, 0.0, 12.63], [-0.02, 0.09, 15.5], [-10.47, 2.97, 15.92], [-1.08, 4.45, 26.84], [-10.55, 1.5, 26.85], [-11.88, 1.49, 24.09], [-12.26, 4.44, 24.09], [-0.79, 4.35, 21.12], [-10.77, 1.49, 21.22], [-11.54, 1.31, 18.38], [-0.07, 4.12, 18.21], [-4.21, 4.45, 26.84], [-1.14, 1.5, 26.85], [-2.48, 1.49, 24.09], [-2.85, 4.44, 24.09], [-3.93, 4.44, 21.19], [-1.42, 1.39, 21.08], [-2.14, 1.28, 18.17], [-3.18, 4.24, 18.31], [-7.34, 4.45, 26.84], [-4.28, 1.5, 26.85], [-5.61, 1.49, 24.09], [-5.99, 4.44, 24.09], [-7.04, 4.55, 21.08], [-4.53, 1.49, 21.19], [-5.3, 1.65, 18.31], [-6.32, 4.62, 18.17], [-10.48, 4.45, 26.84], [-7.41, 1.5, 26.85], [-8.74, 1.49, 24.09], [-9.12, 4.44, 24.09], [-10.21, 4.46, 21.2], [-7.67, 1.59, 21.11], [-8.4, 1.85, 18.19], [-9.49, 4.67, 18.35]], "relaxed_positions_A": [[-8.36, 2.95, 6.75], [-6.27, 5.9, 6.96], [-8.36, 5.91, 9.76], [-6.27, 2.96, 9.65], [-8.38, 2.94, 12.69], [-6.25, 5.92, 12.69], [-8.33, 5.84, 15.52], [-6.36, 2.89, 15.76], [-4.18, 2.95, 6.75], [-2.09, 5.9, 6.96], [-4.18, 5.91, 9.76], [-2.09, 2.96, 9.65], [-4.18, 2.96, 12.7], [-2.11, -0.0, 12.69], [-4.19, 0.01, 15.62], [-1.99, 3.05, 15.77], [-12.54, 2.95, 6.75], [-10.45, 5.9, 6.96], [-12.54, 5.91, 9.76], [-10.45, 2.96, 9.65], [-12.52, 2.97, 12.69], [-10.45, 0.0, 12.66], [-0.03, 0.09, 15.52], [-10.47, 2.97, 15.96], [-1.07, 4.45, 26.82], [-10.55, 1.49, 26.82], [-11.88, 1.49, 24.06], [-12.25, 4.44, 24.06], [-0.77, 4.34, 21.12], [-10.79, 1.49, 21.21], [-11.54, 1.31, 18.37], [-0.03, 4.12, 18.2], [-4.21, 4.45, 26.82], [-1.14, 1.49, 26.82], [-2.47, 1.49, 24.06], [-2.85, 4.44, 24.06], [-3.91, 4.44, 21.19], [-1.43, 1.38, 21.07], [-2.17, 1.27, 18.17], [-3.16, 4.25, 18.3], [-7.34, 4.45, 26.82], [-4.28, 1.49, 26.82], [-5.61, 1.49, 24.06], [-5.98, 4.44, 24.06], [-7.02, 4.55, 21.08], [-4.55, 1.48, 21.19], [-5.31, 1.64, 18.3], [-6.28, 4.64, 18.18], [-10.48, 4.45, 26.82], [-7.41, 1.49, 26.82], [-8.74, 1.49, 24.06], [-9.12, 4.44, 24.06], [-10.2, 4.46, 21.19], [-7.68, 1.59, 21.11], [-8.43, 1.84, 18.19], [-9.47, 4.66, 18.35]], "largest_force_eV_per_A": 0.032}, "notes_on_the_results": {"warnings": ["In the joined cell, through much of the slab of Sn, some distances between neighbours have changed by about 0.3 Å beyond any strain, so it may no longer have the structure that is named."]}, "run_times": ["structure search with the learned potential PET-MAD and D3 (56 atoms): 77 s on 16 vCPUs (AMD EPYC).", "r²SCAN+rVV10 relaxation of a slab in our DFT code, 2 runs (32 to 56 atoms): 27 to 133 s each on 16 vCPUs (Intel Xeon).", "r²SCAN+rVV10 single point of a slab in our DFT code, 2 runs (32 to 56 atoms): 81 to 179 s each on 16 vCPUs (AMD EPYC, Intel Xeon).", "r²SCAN+rVV10 relaxation of a slab in our DFT code (24 atoms): 77 s on 16 vCPUs (Intel Xeon).", "r²SCAN+rVV10 single point of a slab in our DFT code (24 atoms): 42 s on 16 vCPUs (AMD EPYC)."]}